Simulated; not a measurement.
{"formula": "La6Ni2Pd", "space_group": "Immm", "property": "pair of antisites", "of": {"defect": "two of La, Ni and Pd on each other's sites", "charge": 0}, "method": {"name": "r²SCAN supercell, relaxed in a fixed cell", "program": "dft", "known_error": "It wasn't checked against measurement; in our tests larger cells changed it by up to 0.52 eV, and may change it by more where the two atoms aren't neighbours or leave their sites."}, "notes": ["An element's sites are numbered in the order in which the structure lists them."], "values": {"energy_to_exchange_two_nearby_atoms_eV": null}, "structure": {"cell": {"a": 9.354, "b": 10.275, "c": 10.492}, "sites": [["La", "8l", 0, 0.2932, 0.1971], ["La", "8m", 0.2209, 0, 0.1651], ["La", "8n", 0.3099, 0.3267, 0], ["Ni", "4g", 0, 0.1256, 0], ["Ni", "4i", 0, 0, 0.3589], ["Pd", "2b", 0, 0.5, 0.5], ["Pd", "2d", 0.5, 0, 0.5]], "relaxed_in": "r²SCAN", "starting_structure": "a calculated one from the Alexandria database"}, "ground_state": {"method": "r²SCAN", "program": "dft", "energy_above_hull_meV_per_atom": 24, "magnetic_order": "none"}, "notes_on_the_results": {"notes": ["Its energy isn't settled. A pair that lies 0.74 eV above the cheapest fails a check. One Pd lies 6.4 Å away, about as far as the supercell reaches, yet its bond to one La, which is 5.8 Å from the defect, goes from 3.40 to 3.82 Å. So the distortion may be that of the defect and its copies together, and a lone one's may differ. In a supercell of 54 atoms that repeats every 10.3 Å, the calculation gave 0.18 eV for the exchange of Ni2–Pd2 (4.91 Å). A lone swap's energy in this crystal may be very different, so nothing here counts as a value. A learned potential (PET-OMat) gave DFT its first guess. La3–Ni1 (3.56 Å), La3–Ni2 (2.92 Å), La1–Pd2 (2.97 Å), La2–Ni1 (2.99 Å), La1–Ni1 (2.69 Å) and La1–Ni2 (3.46 Å) don't count, since on relaxing one of the two atoms goes back to its own site."]}, "run_times": {"this_property": ["The learned potential PET-OMat, relaxations of a supercell with an antisite pair, 2 runs (54 atoms): 57 s (17 defect positions) and 68 s (8 defect positions) on 16 vCPUs (AMD EPYC).", "r²SCAN relaxation in a fixed cell, 18 runs (54 atoms, 9 k-points): from 52 s (5 steps) to 6.8 min (30 steps) on 16 vCPUs, summing to 49 min.", "r²SCAN single point, 37 runs: from 70 s (54 atoms, 9 k-points, spin-polarised) to 9.3 min (54 atoms, 120 k-points) on 16 vCPUs, summing to 2.0 h.", "r²SCAN single point (18 atoms, 3×3×3 k-mesh): 23 s on 4 vCPUs (AMD EPYC).", "Together these used 45 vCPU-hours.", "Its runs, timed or not, include those on the perfect crystal."]}}